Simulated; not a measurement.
{"formula": "Tm5Sb3", "space_group": "P6_3/mcm", "property": "Bader charges", "method": {"name": "r²SCAN+rVV10, with Bader's analysis of the density", "program": "our DFT code", "known_error": "In our tests on ten compounds of lanthanides with 4f in the core, our DFT code's charge on the lanthanide was 0.03 to 0.08 e higher than VASP's, and no other element's differed by more."}, "notes": ["A Bader charge is not an oxidation state: in a salt it's usually smaller, and in an alloy it also counts how the atoms share the space.", "Our own script averages the atoms' charges, and gives any maximum of the density on a bond between two like atoms of a non-metal or metalloid to those atoms.", "Electrons between the atoms, as in an electride, count as an atom's unless the density has a maximum there.", "The values leave out spin–orbit coupling.", "The remaining notes are on the crystal's structure and ground state.", "Tm is calculated as trivalent, with its 4f electrons held in the core, so their moment and levels are left out. Its PAW file is pslibrary's, regenerated with an added f projector that was set by agreement with VASP.", "The ground state's values with spin–orbit coupling are our DFT code's without it, plus the changes that VASP finds in r²SCAN, since our DFT code can't add it with our PAW files that hold 4f electrons in the core."], "caution": "The crystal's structure or ground state is in some doubt; see the notes after the results.", "values": {"mean_charges_e": {"Tm": 1.19, "Sb": -1.98}, "mean_basin_volumes_Å3": {"Tm": 19.5, "Sb": 35.9}}, "structure": {"cell": {"a": 8.779, "c": 6.148}, "sites": [["Tm", "4d", "1/3", "2/3", 0], ["Tm", "6g", 0.2468, 0, 0.25], ["Sb", "6g", 0.6117, 0, 0.25]], "relaxed_in": "r²SCAN+rVV10", "starting_structure": "a calculated one from the Materials Project"}, "ground_state": {"method": "r²SCAN+rVV10", "program": "our DFT code", "energy_above_hull_meV_per_atom": 0, "magnetic_order_without_4f_moments": "ferromagnetic", "kind_of_order_is_decided_in_this_method": false}, "notes_on_the_results": {"notes": ["The remaining notes are on the crystal's structure and ground state.", "The magnetic order is undecided, since a rougher run with opposed spins, which are slight within the atomic spheres, ended near or below parallel spins and wasn't followed up. DFT often gives a metal weak moments, outside its 4f shells, that the real one lacks, so this one's may not be real. In the real crystal, ordered 4f spins can induce such weak moments, and set their order."]}, "run_times": {"this_property": ["Our DFT code, r²SCAN+rVV10 single point with Bader charges (16 atoms, 288 k-points, spin-polarised): 93 s on 16 vCPUs (Intel Xeon)."]}}